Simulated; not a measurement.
{"material": "amorphous Si₈₃Zn₁₇ oxide", "family": "silicate glasses and oxynitrides", "design": {"base": "Si", "second": "Zn", "second_percent": 17, "third": null, "third_percent": 0, "fourth": null, "fourth_percent": 0, "nitrogen": 0}, "nominal_atomic_percent": {"O": 64.66, "Si": 29.33, "Zn": 6.01}, "method": "One cell of this glass, which learned potentials quenched from the melt and DFT then relaxed. One cell's values scatter about the glass's. Springs kept the hot anions from pairing. So fast a quench leaves more disorder than a real glass has, and the composition may really crystallise or unmix. VASP then calculated the cells in r²SCAN+rVV10 at one k-point, without spin. A cell counts as relaxed if no force is over 0.15 eV/Å. A learned potential proposes how the ions follow a strain or a field, and directions in which it slides are pinned. That can leave one cell's modulus a fifth too high. The moduli are Voigt's averages, an upper bound. Neighbours are counted within 1.32 times the cation's usual distance to its three nearest anions, and their means are over the cations. The mean bond length averages each kind of bond's median. The formation energy is from the elements' crystals and molecules, whose runs had their own cutoff and k-meshes, with no correction. The electrons' responses are plain r²SCAN's. The spectrum is of independent electrons on a finer mesh, with the empty bands raised by HSE06's shift. Tauc's line is fitted where α is 30,000 to 200,000 per cm, and no gap is given where it ends well below the cells' lowest transitions. The index is at 633 nm, from ε∞ in a finite field, with that spectrum's dispersion.", "check_against_measurements": {"summary": "Against measurements on dense films and bulk glasses of oxides and oxynitrides, this method's mean error, and its root-mean-square error in a change, were: density 1% low and 5% (45 cases); Young's modulus 18% low and 21% (29 cases); index 1% high and 3% (34 cases); dielectric constant κ 3% low and 37% (76 cases); Tauc gap 13% low and 23% (31 cases, and 1 with no value). Over amorphous materials of all sorts, they were 1% high and 2% for 50 bond lengths, and 1% high and 13% for 53 coordination numbers. No formation energy or thermal conductivity was compared.", "properties": {"density": {"bar": "met", "least_change_taken_as_resolved": "12%"}, "Young's modulus": {"bar": "missed, with an error in a change of 21% (23% among films), against a bar of 11% and 64% for predicting no change", "least_change_taken_as_resolved": "26%"}, "refractive index": {"bar": "missed, with an error in a change of 4.1% among films, against a bar of 3.5% and 19% for predicting no change", "least_change_taken_as_resolved": "7%"}, "dielectric constant κ": {"bar": "missed, with an error in a change of 37% (45% among films), against a bar of 15% and 90% for predicting no change", "least_change_taken_as_resolved": "57%"}, "Tauc gap": {"bar": "missed, with an error in a change of 23%, against a bar of 9% and 39% for predicting no change", "least_change_taken_as_resolved": "26%"}, "mean bond length": {"bar": "missed, with an error in a change of 2.7% among films, against a bar of 2% and 22% for predicting no change", "least_change_taken_as_resolved": "4%"}, "mean coordination number": {"bar": "missed, with an error in a change of 13% (15% among films), against a bar of 10% and 69% for predicting no change", "least_change_taken_as_resolved": "17%"}}}, "atoms_in_the_cell": {"O": 64, "Si": 29, "Zn": 6}, "density_g_per_cm3": 2.362, "youngs_modulus_gpa": 50.996, "mean_coordination": 3.886, "mean_bond_length_angstrom": 1.679, "formation_energy_ev_per_atom": -2.765, "static_dielectric_constant": 4.265, "refractive_index": 1.469, "tauc_gap_ev": 5.402, "bulk_modulus_gpa": 30.072, "shear_modulus_gpa": 20.945, "electronic_dielectric_constant": 2.134, "hse06_gap_between_levels_at_gamma_ev": 5.289, "failures": [], "structure_from_the_learned_potential": {"cubic_cell_side_angstrom": 11.681, "positions_angstrom": {"O": [[4.83, 7.438, 1.576], [0.668, 4.01, 11.411], [3.687, 9.071, 5.758], [9.724, 4.534, 11.681], [1.361, 3.017, 6.421], [1.674, 2.527, 9.015], [3.765, 11.087, 10.581], [9.946, 3.647, 4.549], [5.673, 1.159, 7.104], [0.513, 5.112, 4.608], [6.172, 1.826, 11.075], [3.413, 9.203, 8.555], [8.383, 1.605, 1.381], [2.763, 6.373, 3.639], [1.874, 0.032, 0.687], [9.041, 10.978, 2.378], [1.204, 7.37, 5.764], [7.339, 7.776, 2.155], [8.262, 2.66, 6.234], [4.458, 10.773, 3.73], [3.074, 4.349, 10.459], [9.763, 8.74, 3.491], [2.706, 8.732, 0.962], [2.544, 3.336, 3.92], [4.25, 2.749, 8.706], [4.732, 8.746, 10.783], [2.759, 5.15, 5.845], [9.792, 7.02, 1.516], [2.465, 5.426, 1.149], [0.376, 7.385, 2.925], [3.286, 1.916, 11.086], [8.676, 9.172, 0.432], [8.83, 1.981, 10.551], [6.547, 0.236, 2.655], [9.901, 6.263, 4.019], [1.306, 6.331, 10.552], [10.392, 5.465, 6.452], [7.96, 6.602, 11.501], [10.694, 8.657, 6.817], [5.202, 3.747, 2.245], [5.938, 5.901, 3.364], [6.06, 3.813, 7.039], [5.609, 8.448, 4.038], [10.819, 2.147, 0.535], [1.416, 9.699, 6.914], [8.525, 4.595, 8.018], [9.794, 11.475, 11.641], [10.958, 3.414, 8.021], [0.856, 7.614, 8.368], [3.933, 2.752, 6.043], [7.318, 4.162, 10.711], [5.159, 9.95, 1.353], [7.312, 3.696, 3.973], [8.567, 1.378, 3.981], [10.7, 5.836, 9.043], [4.328, 0.668, 1.37], [5.558, 10.589, 8.695], [1.322, 4.994, 8.246], [11.242, 4.202, 2.119], [3.617, 11.291, 7.067], [7.264, 2.405, 8.709], [5.864, 10.424, 5.981], [11.149, 9.605, 1.261], [7.603, 4.707, 1.586]], "Si": [[1.814, 6.139, 4.935], [9.728, 10.265, 1.047], [4.916, 9.665, 4.862], [6.573, 4.505, 2.793], [8.527, 2.848, 4.656], [10.569, 5.112, 4.885], [0.563, 8.309, 6.946], [7.567, 3.398, 7.49], [5.127, 11.234, 2.315], [3.067, 2.87, 9.791], [10.115, 4.823, 7.915], [9.478, 1.346, 0.175], [4.315, 8.72, 0.691], [3.247, 0.429, 0.053], [8.43, 7.674, 0.955], [4.398, 9.901, 9.662], [2.64, 3.554, 5.553], [5.254, 11.305, 7.238], [5.926, 7.437, 2.801], [4.969, 2.623, 7.264], [0.617, 6.206, 9.085], [3.001, 9.787, 7.076], [0.9, 3.449, 7.925], [8.142, 0.596, 2.623], [10.479, 7.394, 2.933], [11.009, 3.755, 0.608], [8.187, 5.013, 0.086], [1.91, 5.044, 11.363], [7.346, 2.571, 10.306]], "Zn": [[5.357, 2.426, 0.895], [1.96, 7.198, 1.981], [0.955, 3.713, 3.086], [10.019, 8.842, 5.21], [3.603, 4.833, 2.73], [1.192, 10.023, 0.924]]}}, "structure_relaxed_by_dft": {"cubic_cell_side_angstrom": 11.618, "positions_angstrom": {"O": [[4.808, 7.374, 1.562], [0.677, 4.03, 11.3], [3.651, 9.012, 5.731], [9.653, 4.477, 11.558], [1.333, 3.021, 6.394], [1.687, 2.525, 8.98], [3.754, 11.032, 10.518], [9.909, 3.616, 4.51], [5.677, 1.155, 7.016], [0.51, 5.101, 4.591], [6.151, 1.684, 11.048], [3.378, 9.168, 8.508], [8.403, 1.617, 1.391], [2.769, 6.376, 3.632], [1.783, 0.041, 0.579], [8.945, 10.888, 2.346], [1.179, 7.359, 5.747], [7.314, 7.699, 2.14], [8.267, 2.66, 6.24], [4.418, 10.705, 3.713], [3.1, 4.362, 10.391], [9.665, 8.689, 3.44], [2.706, 8.707, 0.956], [2.524, 3.336, 3.888], [4.269, 2.722, 8.665], [4.736, 8.688, 10.714], [2.751, 5.14, 5.824], [9.749, 6.951, 1.475], [2.472, 5.406, 1.152], [0.374, 7.345, 2.928], [3.306, 1.939, 11.052], [8.616, 9.096, 0.387], [8.796, 1.94, 10.478], [6.491, 0.289, 2.625], [9.826, 6.231, 4.001], [1.337, 6.36, 10.508], [10.314, 5.428, 6.439], [7.88, 6.529, 11.413], [10.589, 8.63, 6.774], [5.17, 3.694, 2.222], [5.897, 5.835, 3.362], [6.044, 3.81, 6.994], [5.585, 8.383, 4.017], [10.82, 2.137, 0.5], [1.379, 9.706, 6.859], [8.465, 4.582, 8.053], [9.769, 11.395, 11.575], [10.888, 3.405, 8.037], [0.843, 7.634, 8.335], [3.907, 2.738, 6.006], [7.206, 4.064, 10.701], [5.174, 9.89, 1.344], [7.262, 3.633, 3.978], [8.536, 1.334, 3.99], [10.64, 5.852, 9.031], [4.233, 0.639, 1.384], [5.55, 10.532, 8.643], [1.312, 4.999, 8.215], [11.172, 4.232, 2.07], [3.612, 11.25, 7.013], [7.205, 2.361, 8.668], [5.853, 10.342, 5.938], [11.079, 9.513, 1.269], [7.591, 4.665, 1.606]], "Si": [[1.808, 6.138, 4.92], [9.661, 10.179, 1.033], [4.885, 9.594, 4.837], [6.536, 4.44, 2.788], [8.497, 2.811, 4.654], [10.504, 5.088, 4.874], [0.529, 8.315, 6.908], [7.535, 3.384, 7.483], [5.088, 11.176, 2.305], [3.084, 2.877, 9.74], [10.053, 4.818, 7.922], [9.473, 1.334, 0.166], [4.316, 8.668, 0.682], [3.199, 0.43, 0.037], [8.379, 7.598, 0.918], [4.39, 9.846, 9.602], [2.617, 3.545, 5.523], [5.253, 11.242, 7.184], [5.902, 7.367, 2.791], [4.962, 2.608, 7.208], [0.622, 6.226, 9.052], [2.966, 9.756, 7.033], [0.891, 3.446, 7.905], [8.096, 0.597, 2.611], [10.412, 7.346, 2.902], [10.962, 3.752, 0.565], [8.115, 4.944, 0.082], [1.931, 5.052, 11.292], [7.288, 2.481, 10.269]], "Zn": [[5.276, 2.385, 0.865], [1.96, 7.181, 1.978], [0.925, 3.731, 3.073], [9.917, 8.798, 5.164], [3.595, 4.813, 2.725], [1.17, 9.956, 0.884]]}}, "run_times": ["melt and quench on the learned potential PET-MAD-S 1.6, 6 runs (99 atoms): 3,262 to 10,519 s each on 4 vCPUs (AMD EPYC, Intel Xeon).", "r²SCAN+rVV10 relaxation in VASP, 6 runs (99 atoms): 401 to 2,779 s each on 16 vCPUs (AMD EPYC, Intel Xeon).", "r²SCAN response to a field in VASP, 4 runs (99 atoms): 768 to 1,170 s each on 16 vCPUs (Intel Xeon).", "r²SCAN response to a field in VASP (again, by damped steps, as the Born charges had missed their sum rule), 2 runs (99 atoms): 854 to 1,179 s each on 16 vCPUs (AMD EPYC).", "r²SCAN+rVV10 force constants in VASP, 4 runs (99 atoms): 790 to 1,232 s each on 16 vCPUs (AMD EPYC, Intel Xeon).", "r²SCAN+rVV10 elastic constants in VASP, 6 runs (99 atoms): 1,498 to 4,752 s each on 16 vCPUs (AMD EPYC, Intel Xeon).", "HSE06 levels in VASP, 4 runs (99 atoms): 138 to 166 s each on 16 vCPUs (AMD EPYC, Intel Xeon).", "r²SCAN optical spectrum in VASP, 4 runs (99 atoms): 443 to 949 s each on 16 vCPUs (AMD EPYC, Intel Xeon)."]}